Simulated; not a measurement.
{"formula": "RbLiCrO4", "space_group": "P6_3", "property": "band gap", "method": {"name": "HSE06, without phonons or spin–orbit coupling, but for the values that name the coupling", "program": "dft", "known_error": "We have no test on chromates, and in our tests on 35 oxides of other early transition metals with wide gaps, HSE06 lay 1.0 eV above the measured edge of absorption on average."}, "notes": ["The chromate ion also absorbs light below this gap, by an excitation within the ion, so the gap is no edge of absorption.", "HSE06's band edges were sought on its k-mesh, at points where the ground state's bands lie at or near their edges, and where its own levels pointed to a narrower gap. So a place that symmetry doesn't fix is usually taken from those bands, and is only rough.", "Coordinates of k are in the reciprocal axes of the conventional cell."], "structure": {"cell": {"a": 5.363, "c": 9.194}, "sites": [["Rb", "2a", 0, 0, 0], ["Li", "2b", "1/3", "2/3", 0.1846], ["Cr", "2b", "1/3", "2/3", 0.7965], ["O", "2b", "1/3", "2/3", 0.9751], ["O", "6c", 0.0371, 0.384, 0.7396]], "relaxed_in": "r²SCAN", "starting_structure": "a calculated one from the Materials Project"}, "values": {"band_gap_eV": 4.42, "gap_type": "indirect", "valence_top_at": "near k = (0, 0, 0.3)", "conduction_bottom_at": "K", "least_direct_gap_eV": 4.48, "least_direct_gap_at": "M", "band_gap_with_spin_orbit_eV": 4.41}, "ground_state": {"method": "r²SCAN", "program": "dft", "energy_above_hull_meV_per_atom": 0, "band_gap_eV": 3.27, "magnetic_order": "none"}, "notes_on_the_results": {"notes": ["The gap with spin–orbit coupling is HSE06's, less the 0.01 eV that the coupling takes from the gap in r²SCAN on this structure."]}, "run_times": {"this_property": ["HSE06 single point with band energies (14 atoms, 32 k-points, bands at 4 k-points): 20 s on 16 vCPUs (AMD EPYC).", "r²SCAN+SOC single point with band energies (14 atoms, 75 k-points, with a search for the band edges over many further k-points): 26 s on 16 vCPUs (AMD EPYC).", "Together these used 12 vCPU-minutes.", "Of these, the runs added for a study of the band edges with spin–orbit coupling (methods run: r²SCAN+SOC) used 6.9 vCPU-minutes.", "A calculation may also rest on runs that weren't added for it."]}}